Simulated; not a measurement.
{"film": "amorphous InGaZnO₄ of low density (4.75 g/cm³)", "defect": "an oxygen vacancy", "method": "Plane-wave PAW DFT in VASP 6.6.1, with the potentials In_d, Ga_d_GW, Zn, O and H, at 450 eV, in a periodic amorphous cell of about 72 metal atoms, made self-consistent at the one k-point (¼, ¼, ¼). Each run begins with a rough one in PBEsol, which in a charged cell gives a BRMIX warning, as it starts from neutral atoms. Every run is a single point at a structure that r²SCAN relaxed in our DFT code, in a cell that a learned potential had quenched. A defect's structure is a minimum from a search about one site. It needn't be the lowest there, nor its charge the stable one. The cell has one defect for about 100 O, and a uniform background cancels any charge. Its O are matched to the perfect film's by the least movement, which also names any vacant site, and a distance from the defect is from the nearest of that site and its H. The O K edge is the absorption of X-rays by one O's 1s electron, in the dipole approximation, as the mean of three polarisations. The cell is made self-consistent, without spin, with a whole 1s electron or half of one taken from that O and from the cell, in the meta-GGA r²SCAN or LAK. With that density held, the empty levels are found at four special k-points. A line's energy is its level, plus the cost in total energy of the whole hole in the same functional, plus one constant for each method, which puts crystalline ZnO's highest peak at 537.6 eV, the median of seven published spectra, which span 1.1 eV. Lines are Gaussians, 1 eV wide at half height, and there are no vibrations or excitations of a second electron. Everything is for 528 to 548 eV. The edge is where the cross-section first reaches 0.25 Mb, the mean energy is weighted by it, and a peak is a maximum that stands out by 3% of the highest. An initial-state shift is the depth of r²SCAN's 1s level with no hole, less the mean in the perfect cell. For that, the levels of the half of the atoms that lie furthest from the defect are aligned with the perfect cell's. The O is the hydroxyl's, or at a vacancy the one within 4 Å whose level the vacancy changes most, up or down. It's compared with the O at the same site of the perfect film. A film's spectrum would be the mean over all its O. The initial-state shifts aren't corrected for the charged defect's periodic images or background. In, Ga and Zn count as bonded to O within 2.65, 2.35 and 2.5 Å, and to H within 2.45, 2.2 and 2.25, and H to O within 1.3.", "film's_making": "The film is modelled by 8 cubic, periodic and stoichiometric cells of 168 atoms, with no surface and no hydrogen of their own. A learned potential cooled each from a melt, at 10 K/ps from 1,900 to 700 K, in a swollen box that it then released, which left it less dense, with wider voids. r²SCAN relaxed the cells to zero pressure, though a cube keeps a shear stress of about 1 GPa, and aged them: it put a vacancy (neutral, and +2) or a proton at each O, or a hydride beside each metal atom, relaxed, undid that and relaxed again, and kept any form that was over 0.04 eV lower with no O–O or metal–metal bond. A wider search can still find lower ones. A sputtered or ALD film isn't made so, and its structure may differ.", "known_errors": "At three sites in r²SCAN with a whole hole, a 3×3×3 mesh in place of the four k-points changed the cross-section by 1% on average, and moved the edge and peaks by at most 0.1 eV, though a faint peak can come or go. No larger cell was tried, and no second code has repeated a spectrum.", "lab_check": "Six measured peaks of crystalline β-Ga₂O₃, In₂O₃ and Mg(OH)₂ were compared with our nearest ones. On the scale that we had fixed beforehand, from the highest peaks of ZnO and MgO, r²SCAN's with a whole hole were 1.0 eV off on average, or 30% of the peaks' spacing, which misses our bar of 15%. That matched different peaks of MgO, so after seeing the spectra we set the scale here on ZnO alone. On it the miss is 0.5 eV (15%) with a whole hole in either functional, which is no fresh test. Half a hole does as well on the oxides, but gives no separate first peak in the hydroxide. The heights weren't checked, and we found no measured spectrum of a film like these or of a defect.", "series": "O K edges: oxygen vacancies in amorphous InGaZnO₄ of low density (4.75 g/cm³)", "cell": {"name": "cell 3, site 119", "atoms_with_no_defect": "In24 Ga24 Zn24 O96", "side_Å": 13.65, "film's_density_g/cm³": 4.75}, "charge": "+2", "metals_about_the_vacant_site_in_the_perfect_film": "InZn3", "atoms_within_4_Å_of_the_defect_or_described_below,_by_their_numbers_in_this_cell,_xyz_in_Å": "the vacant site: 0.00 0.00 0.00; O 90: 1.33 0.43 -0.63; In 8: 0.78 -1.83 -0.32; Zn 69: -0.03 1.21 -1.63; Zn 55: -1.40 1.41 1.11; O 163: -0.12 1.12 2.41; O 118: 0.98 -1.79 1.78; O 85: -1.33 2.34 -0.73; O 144: -1.55 -2.28 0.43; O 129: 0.74 -1.41 -2.51; Zn 70: 1.43 -0.13 2.77; Zn 59: 2.91 1.25 0.20; O 75: -3.13 0.77 0.59; Zn 63: -0.93 -2.23 2.24; O 78: 2.82 -1.94 -0.81; In 17: 2.61 -0.52 -2.32; O 76: -0.58 0.89 -3.39; O 138: 3.14 0.56 1.96; Zn 54: -0.73 -1.01 -3.72; O 115: 0.20 -3.76 -1.24", "O": "atom 85", "is": "the most changed O within 4 Å", "neighbours_(and_how_many_O_each_metal_has)": "Zn at 1.94 Å (3 O), Zn at 2.06 Å (3 O), In at 2.20 Å (5 O), In at 2.21 Å (5 O)", "from_the_defect_Å": 2.78, "in_the_perfect_film": "Zn at 1.96 Å (4 O), In at 2.11 Å (5 O), In at 2.13 Å (5 O), Zn at 2.32 Å (4 O)", "moved_from_there_Å": 0.08, "initial-state_shift_in_r²SCAN_eV": 0.7, "of_which_the_change_from_the_perfect_film_eV": 0.72, "absorption_in_the_perfect_film": {"cross-section_in_Mb_at_every_0.5_eV_from_528_eV": {"r²SCAN, whole hole": "0.00 0.00 0.00 0.00 0.00 0.03 0.10 0.22 0.39 0.57 0.74 0.81 0.93 1.03 0.99 1.02 0.93 0.76 0.70 0.66 0.63 0.58 0.55 0.57 0.57 0.50 0.43 0.40 0.35 0.31 0.31 0.33 0.32 0.32 0.35 0.35 0.33 0.32 0.33 0.34 0.34", "r²SCAN, half a hole": "0.00 0.00 0.00 0.00 0.02 0.06 0.14 0.27 0.40 0.54 0.62 0.73 0.93 1.02 1.10 1.20 1.13 1.00 0.89 0.84 0.79 0.71 0.73 0.79 0.76 0.66 0.59 0.51 0.42 0.40 0.41 0.40 0.39 0.41 0.41 0.39 0.37 0.36 0.38 0.38 0.36", "LAK, whole hole": "0.00 0.00 0.00 0.00 0.01 0.04 0.11 0.23 0.40 0.59 0.74 0.82 0.96 0.98 0.98 1.00 0.85 0.69 0.65 0.62 0.60 0.55 0.54 0.58 0.56 0.47 0.41 0.38 0.33 0.29 0.30 0.32 0.32 0.33 0.36 0.35 0.33 0.32 0.33 0.34 0.33"}, "peaks_in_eV_(and_Mb)": {"r²SCAN, whole hole": "534.5 (1.03), 545.2 (0.36)", "r²SCAN, half a hole": "535.5 (1.20), 539.6 (0.79)", "LAK, whole hole": "535.3 (1.01), 539.6 (0.59), 545.1 (0.36)"}, "edge_eV": {"r²SCAN, whole hole": 531.61, "r²SCAN, half a hole": 531.44, "LAK, whole hole": 531.56}, "mean_energy_eV": {"r²SCAN, whole hole": 538.19, "r²SCAN, half a hole": 538.41, "LAK, whole hole": 538.17}}, "absorption_with_the_defect": {"cross-section_in_Mb_at_every_0.5_eV_from_528_eV": {"r²SCAN, whole hole": "0.00 0.00 0.00 0.00 0.00 0.00 0.02 0.10 0.33 0.67 0.99 1.09 1.07 1.03 0.85 0.77 0.85 0.86 0.72 0.63 0.58 0.54 0.51 0.51 0.50 0.47 0.42 0.40 0.38 0.35 0.36 0.39 0.41 0.40 0.38 0.38 0.37 0.37 0.37 0.32 0.28", "r²SCAN, half a hole": "0.00 0.00 0.00 0.00 0.00 0.01 0.06 0.18 0.36 0.60 0.82 0.96 1.13 1.10 0.97 1.03 1.13 1.05 0.93 0.84 0.75 0.66 0.63 0.65 0.64 0.60 0.56 0.52 0.45 0.42 0.45 0.49 0.50 0.49 0.45 0.43 0.43 0.44 0.38 0.34 0.33", "LAK, whole hole": "0.00 0.00 0.00 0.00 0.00 0.01 0.03 0.13 0.39 0.74 1.01 1.04 1.02 0.96 0.80 0.76 0.86 0.80 0.65 0.59 0.55 0.52 0.50 0.49 0.49 0.45 0.41 0.38 0.36 0.34 0.35 0.38 0.40 0.40 0.38 0.37 0.37 0.38 0.36 0.31 0.29"}, "peaks_in_eV_(and_Mb)": {"r²SCAN, whole hole": "533.4 (1.09), 536.2 (0.88), 544.0 (0.41)", "r²SCAN, half a hole": "534.2 (1.14), 536.0 (1.13), 543.9 (0.50)", "LAK, whole hole": "533.3 (1.05), 536.1 (0.87), 544.1 (0.40)"}, "edge_eV": {"r²SCAN, whole hole": 531.87, "r²SCAN, half a hole": 531.72, "LAK, whole hole": 531.76}, "mean_energy_eV": {"r²SCAN, whole hole": 538.28, "r²SCAN, half a hole": 538.48, "LAK, whole hole": 538.24}}, "change_from_the_perfect_film_eV": {"edge": {"r²SCAN, whole hole": 0.26, "r²SCAN, half a hole": 0.28, "LAK, whole hole": 0.2}, "mean energy": {"r²SCAN, whole hole": 0.09, "r²SCAN, half a hole": 0.07, "LAK, whole hole": 0.07}}, "run_times": ["r²SCAN ground state, with core levels and field gradients, in VASP, 2 runs (167 to 168 atoms): 566 to 928 s each on 16 vCPUs (AMD EPYC, Intel Xeon).", "r²SCAN single point with a core hole, and its absorption at that density, in VASP, 2 runs (167 to 168 atoms): 3,170 to 3,475 s each on 16 vCPUs (AMD EPYC).", "r²SCAN single point with half a core hole, and its absorption at that density, in VASP, 2 runs (167 to 168 atoms): 2,228 to 3,740 s each on 16 vCPUs (AMD EPYC, Intel Xeon).", "LAK single point with a core hole, and its absorption at that density, in VASP, 2 runs (167 to 168 atoms): 2,047 to 3,083 s each on 16 vCPUs (AMD EPYC).", "LAK ground state, with core levels and field gradients, in VASP, 2 runs (167 to 168 atoms): 839 to 1,170 s each on 16 vCPUs (AMD EPYC, Intel Xeon)."]}